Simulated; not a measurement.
{"fragment": "F", "formula": "F", "covered_by": "Si*, 24 in the cell, or 15.3 a nm²", "face": "IrSi(011)", "about": "Part of a network of reactions for the thermal atomic layer deposition of IrSi on itself. The slab was cut from the crystal at rev-vdW-DF2's lattice (a = 5.556, b = 3.295, c = 6.265 Å), and is 7.4 Å thick, with its lowest 50% of atoms held and Si outermost. In rev-vdW-DF2 it had the lowest surface energy, by only 1 to 3%, of 38 endings of 9 low-index faces that aren't polar, each in its smallest cell, at chemical potentials midway between those of the film's equilibria with its two neighbouring solids. In rev-vdW-DF2's tests of this slab with Cl, CO and an adatom, a finer k-mesh than the energies' moved an energy of adsorption by up to 0.03 eV (1.6%), and more held layers by 0.07 eV (4.1%), where the percentages are of those energies' mean size.", "method": "Plane-wave PAW DFT in our DFT code. rev-vdW-DF2 made the structures and vibrations, from starts that learned potentials proposed, and r²SCAN+rVV10, optB88-vdW and RPBE are single points on those structures. optB88-vdW is close kin to rev-vdW-DF2, so their agreement shows little. RPBE has no dispersion, so it binds large fragments too weakly, to the slab and to each other. A star marks what is adsorbed. Energies are electronic, with no zero-point energy unless they say so. PET-MAD ran with D3 dispersion. The slab is Ir48Si48, with its lowest 48 atoms held, in a cell of 1.57 nm² by 25 Å, with a dipole correction. Its k-mesh is 2×2 shifted for structures and 2×2 shifted for energies, which are extrapolated from a Gaussian smearing of 0.2 eV. Each energy had a search for lower electronic states. rev-vdW-DF2's also tested for a magnet, and the other methods have spin only where it found one. In a bond or a structure the slab's atoms are marked (s) and the layer's (l), and z is from the slab's highest atom under the layer alone. Atoms count as bonded within 1.22 times the sum of their covalent radii plus 0.1 Å, and hollows of different stacking aren't told apart. Wavenumbers are with the slab held still, so by the reduced mass the stretch of a bond to one of its atoms is too low, by up to about half where that atom is much the lighter. The layer is held still too, so the stretch of a heavy atom's bond to one of its light atoms can be several times too low. The layer serves as the surface. Its atoms stay near their places in the lowest arrangement found in which all touch the slab, and none of the slab's moves by over about 1.8 Å. Each energy is taken against that layer alone. Whatever the equation names is added to the whole layer. Whether such a layer would form, or last at a process's temperature, isn't tested here.", "the_layer_alone_in_rev-vdW-DF2": {"copies_by_their_bonds": {"Si to 2 Ir and 1 Si": 7, "Si to 1 Si": 7, "Si to 1 Ir and 1 Si": 6, "Si to 1 Ir and 2 Si": 3, "Si to 2 Ir": 1}, "contacts_of_bonding_length_between_copies": {"Si–Si": 36}}, "known_errors": ["Against 9 binding energies of H, O and small molecules on Ru, Rh and Ir, derived from measurements, the mean absolute error was 0.33 eV (29% of the mean size) in rev-vdW-DF2, 0.49 (43%) in r²SCAN+rVV10, 0.33 (29%) in optB88-vdW and 0.29 (25%) in RPBE. In rev-vdW-DF2, all of them were too strong. RPBE's error is mostly that of NH₃ and two alkanes, which it binds too weakly or not at all. In rev-vdW-DF2, 7 differences between them of over 0.2 eV (0.61 on average) were 25% off, and 100% had the right sign. So rev-vdW-DF2 missed our pass mark (0.2 eV and 25%, with differences under 50% off and 85% right in sign). Trends between faces are barely tested. No measured case had a halogen, a precursor or a large ligand, or was on Mo or a compound.", "That check is of clean faces. Among spectators only two values were checked, water's binding among O on Ru and CO's barrier to burning among O on Rh (with 0.44 of a layer, against the measured 0.5), and the mean absolute error was 0.18 eV (20% of the mean size) in rev-vdW-DF2, 0.33 (37%) in r²SCAN+rVV10, 0.18 (21%) in optB88-vdW and 0.27 (30%) in RPBE. These are too few for a pass.", "A lower arrangement may exist. A fragment that is no step's reactant has seldom had such a start.", "Of 161 random states and tops on covered faces, a search twice as long from another seed found one lower by over 0.1 eV for 29 (18%), by 1.12 eV at most, and only a higher one for 25. It found one for 1 of the 2 that had none.", "In 14 random cases with no spin in the narrower cells, VASP's r²SCAN+rVV10 gave the saddles' heights over their two ends within 0.008 eV of this program's on average (1.0% of their mean size), and 0.04 eV at worst."], "search": "The learned potential PET-MAD relaxed 32 starts. Another learned potential relaxed the lowest again, with more starts. DFT relaxed 4 of the proposed structures.", "reaction": "F(g) → F*", "its_energy_eV": {"covered": {"rev-vdW-DF2": -5.73, "r²SCAN+rVV10": -5.64, "optB88-vdW": -5.83, "RPBE": -5.29, "range": "0.54 eV, 10% of their mean size (0.19 eV without RPBE)", "signs": "agree"}, "clean": {"rev-vdW-DF2": -5.52, "r²SCAN+rVV10": -5.49, "optB88-vdW": -5.48, "RPBE": -5.1}}, "rise_from_the_clean_face_eV": {"rev-vdW-DF2": -0.21, "r²SCAN+rVV10": -0.15, "optB88-vdW": -0.35, "RPBE": -0.19, "range": "0.20 eV, 89% of their mean size (0.20 eV without RPBE)", "signs": "agree"}, "in_rev-vdW-DF2": {"bonded": "F to 1 Si", "bonded_on_the_clean_face": "F to 1 Si", "bonds_to_the_slab_Å": {"F1–Si(l)": [1.62]}, "bader_charge_e": -0.86, "work_function_eV": {"the_layer_alone": 4.74, "with_it": 4.87}, "structure_Å": "F1 0.00 0.00 4.36; Si(l) 0.50 -0.34 2.86"}, "doubts": ["Some of these results are doubtful; see the notes after them."], "notes_on_the_results": {"doubts": ["F* moves an atom of the slab or the layer by 1.35 Å, so it doesn't simply lie on the face as that was cut.", "The layer itself may not last. In rev-vdW-DF2 a structure of it in which a copy rose out of contact with the slab lay 0.23 eV lower, and was set aside."]}, "run_times": ["a search for a fragment's layers with the learned potential PET-MAD (132 atoms): 5,184 s on 16 vCPUs (AMD EPYC).", "anneals by molecular dynamics, and relaxations with a learned potential, and not DFT (120 atoms): 86 s on one shared H100.", "relaxations with a learned potential, and not DFT, 2 runs (120 to 121 atoms): 2 to 7 s each on one shared H100.", "rev-vdW-DF2 relaxation of a slab in our DFT code, 9 runs (120 to 121 atoms): 96 to 426 s each on 16 vCPUs (AMD EPYC, Intel Xeon).", "rev-vdW-DF2 single point on a slab in our DFT code, with a search for lower electronic states, 4 runs (120 to 121 atoms): 84 to 463 s each on 16 vCPUs (AMD EPYC, Intel Xeon).", "a search for a fragment's poses with the learned potential PET-MAD (121 atoms): 124 s on 16 vCPUs (AMD EPYC).", "r²SCAN+rVV10 single point on a slab in our DFT code, with a search for lower electronic states, 2 runs (120 to 121 atoms): 151 to 218 s each on 16 vCPUs (AMD EPYC, Intel Xeon).", "optB88-vdW single point on a slab in our DFT code, with a search for lower electronic states, 2 runs (120 to 121 atoms): 46 to 53 s each on 16 vCPUs (AMD EPYC, Intel Xeon).", "RPBE single point on a slab in our DFT code, with a search for lower electronic states, 2 runs (120 to 121 atoms): 33 to 92 s each on 16 vCPUs (AMD EPYC, Intel Xeon).", "rev-vdW-DF2 force constants of an adsorbate by finite differences in our DFT code (121 atoms): 390 s on 16 vCPUs (Intel Xeon)."]}